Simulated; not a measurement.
{"formula": "CaMg(AsO4)F", "space_group": "C2/c", "property": "point defect", "of": {"defect": "S on F's site"}, "method": {"name": "r²SCAN supercell at one k-point, searched from several starting structures in PBEsol, relaxed in VASP, given its energies by single points in our DFT code, corrected for its size, and set against HSE06's band edges", "program": "VASP 6.6.1 for the supercells' structures, with our DFT code for their energies, our DFT code for the band edges and the permittivity, and pydefect 0.10.1 for the correction", "known_error": "Twenty-four acceptors' levels were 0.26 eV from measured ones on average, and mostly too deep; formation energies were 0.5 eV off for Schottky and Frenkel pairs, nearly all in halides, and a like calculation of neutral oxygen vacancies was 0.8 eV off. All those tests but the oxygen vacancies' had VASP's energies for the supercells, and not our DFT code's. The cells weren't relaxed again in our DFT code, which would usually change the energies only slightly. A capture's relaxation and emission peak are more sensitive to that."}, "notes": ["Charges from +3 to −1 were calculated, in a supercell of 80 atoms whose images lie 10.0 Å apart. There, at one mean-value k-point, away from Γ, VASP relaxed 15 defect structures with PBEsol, and then, with r²SCAN, the best at each charge that the defect held. A relaxation stops, often at its first step in the second functional, once it is predicted to gain under 4 meV more in the first or 8 meV in the second, and that gain is counted. One that runs out of steps may have up to 50 meV left. The size correction (after Kumagai and Oba) uses a static permittivity of 7.9 to 15.1 by axis.", "The remaining notes are on the crystal's structure and ground state.", "The gap in r²SCAN is typically 20 to 30% too narrow, by our tests."], "caution": "Some of these results are doubtful; see the notes after them.", "values": {"host_band_gap_eV": 6.32, "stable_charges": [3, 1, 0, -1], "further_charges_may_be_stable": true, "transition_levels": [{"charges": "+3/+1", "above_valence_band_eV": 2.4, "below_conduction_band_eV": 3.92}, {"charges": "+1/0", "above_valence_band_eV": 3.08, "below_conduction_band_eV": 3.23}, {"charges": "0/-1", "above_valence_band_eV": 3.6, "below_conduction_band_eV": 2.71}], "formation_energy_with_fermi_level_at_valence_band_top_eV": {"+3": null, "+2": -1.02, "+1": null, "0": 4.08, "-1": 7.68}, "formation_energy_with_fermi_level_in_mid_gap_eV": 4.08, "growth_for_these_energies": {"favours_the_defect": "most", "chemical_potentials_from_elements_at_0_K_eV": {"S": -0.34, "F": -4.23}, "in_equilibrium_with": ["elemental As", "solid Ca₅(AsO₄)₃F from the Materials Project", "solid As₄S₄ from the Materials Project", "solid MgO from the Materials Project", "solid CaSO₄ from the Materials Project"]}, "unpaired_electrons": {"+3": null, "+1": null, "0": 1, "-1": 0}, "capture_of_a_carrier": {"charge_before": -1, "captures": "hole", "zero_phonon_line_eV": 3.6, "relaxation_energy_eV": 1.75, "mean_phonon_energy_meV": 42, "huang_rhys_factor": null, "classical_barrier_to_nonradiative_capture_eV": 0.49, "emission_peak_if_radiative_eV": 1.85, "emission_width_at_300_K_eV": 0.78}}, "structure": {"cell": {"a": 6.698, "b": 8.944, "c": 7.066, "beta": 113.42}, "sites": [["Ca", "4e", 0, 0.3322, 0.25], ["Mg", "4a", 0, 0, 0], ["As", "4e", 0, 0.6787, 0.25], ["O", "8f", 0.1133, 0.2152, 0.6203], ["O", "8f", 0.179, 0.438, 0.9231], ["F", "4e", 0, 0.0818, 0.25]], "relaxed_in": "r²SCAN", "starting_structure": "a calculated one from the Materials Project"}, "ground_state": {"method": "r²SCAN", "program": "our DFT code", "energy_above_hull_meV_per_atom": 0, "magnetic_order": "none"}, "notes_on_the_results": {"notes": ["Aligned by the mean electrostatic potential, HSE06's valence-band top lies 0.83 eV below r²SCAN's, and its conduction-band bottom 0.39 eV above r²SCAN's, whose gap is 5.10 eV with the supercell's settings. Unless it is said below, a deep level stays put while those edges move, so its depth changes by that edge's shift.", "The formation energies and levels are from single points in our DFT code with r²SCAN, at the same k-point, on the structures that VASP relaxed: the perfect cell's and the defect's at charges of +3, +2, +1, 0 and −1. The elements' energies are our DFT code's too, as the chemical potentials are. The structures, the spins, the orbitals that decide which states count and the relaxation that follows a capture are VASP's. So are r²SCAN's own gap and band edges above, and the energy by which the perfect crystal traps a carrier, which therefore compares only roughly with the energies here.", "The level (+3/+1) takes more than one electron at once (negative U), and there the charge +2 lies 0.39 eV higher.", "At a charge of −1, it has 2 Mg at 2.24 to 2.37 Å, 1 As at 2.45 Å, 1 Ca at 2.56 Å and 2 O at 2.67 Å, where F had 2 Mg at 1.91 Å, 1 Ca at 2.24 Å and 1 O at 2.77 Å, and lies 0.8 Å off the site. At a charge of 0, with one unpaired electron and 74% of the atoms' spin on one S, it has 2 Mg at 2.25 to 2.30 Å and 1 Ca at 2.50 Å, where F had 2 Mg at 1.91 Å and 1 Ca at 2.24 Å, and lies 0.3 Å off the site, and one Ca atom has moved 0.8 Å away from the defect's site. At a charge of +1, it has 1 O at 1.73 Å, where F had 2 Mg at 1.91 Å and 1 Ca at 2.24 Å (of which 1 Ca is now 2.54 Å away and 2 Mg are now 2.39 to 2.54 Å away), and lies 1.0 Å off the site, and one Ca atom has moved 1.2 Å away from the defect's site. At a charge of +3, it has 2 O at 1.59 to 1.69 Å, where F had 2 Mg at 1.91 Å and 1 Ca at 2.24 Å (of which 1 Ca is now 3.35 Å away and 2 Mg are now 2.53 to 2.91 Å away), and lies 1.4 Å off the site, and one Mg atom has moved 1.6 Å away from the defect's site.", "At a charge of −1 the defect can capture a hole from the valence-band top, which frees 3.60 eV. The atoms then move, and give 1.75 eV to phonons, so the emission peaks at 1.85 eV. Of that relaxation, 0.47 eV is the correction for the cell's size, mostly for the ions' polarisation beyond it. The motion and its forces are only those within the cell. By the forces that set off that motion, the phonons' mean energy is 42 meV, and so the Huang–Rhys factor is 42. That makes the band 0.64 eV wide at half its height in the cold, and 0.78 eV at 300 K. The two states' parabolas cross 0.49 eV up, which is the classical barrier to capture without light. Any error in HSE06's gap passes into these energies. Stiff modes rule the phonons' mean energy, and far softer ones may rule the atoms' motion, so that Huang–Rhys factor can't be trusted. The hole is taken from its band's edge, though by this method it first traps itself in this crystal, by 1.13 eV, which would lower the zero-phonon line by as much. In our tests in GaN, this method's emission peaks were 0.15 to 0.9 eV too low.", "F₂ and O₂ are taken as no richer than at 1000 K and 1 bar, and all else is at 0 K. With the Fermi level near enough to the valence-band top its energy is below zero, so it would form until it had pushed the Fermi level back.", "The size correction reaches 1.8 eV, so the energy at a charge of +3 is less sure. No charge more positive than +3 was calculated, though it may reach one, so a level may be missing, and the formation energy too high. Only the nearest neighbours are listed, so longer bonds may be left out. HSE06 often makes so wide a gap too narrow, by a few tenths of an eV or, in the widest, by over 2 eV, so levels may lie further from one edge or both than is given, and one just inside the true gap may be missed. The edges' error also passes into the formation energies of charged states, and of those with a shallow or localised carrier.", "With two or more holes, this defect may have a lower structure than the search found, since the atoms around it can then bond or move in more ways than were tried. So the values that this is likeliest to change aren't given, and the others are for the structures that were found.", "The remaining notes are on the crystal's structure and ground state.", "The crystal's relaxation began in space group Cc with 16 atoms in the primitive cell, and ended within 0.03 Å of the higher symmetry of space group C2/c."]}, "run_times": {"this_property": ["Our DFT code, r²SCAN single point (16 atoms, 48 k-points): 9 s on 4 vCPUs (AMD EPYC).", "Our DFT code, HSE06 single point (16 atoms, 30 k-points): 26 s on 16 vCPUs (AMD EPYC).", "Our DFT code, r²SCAN single point with band energies (16 atoms, 120 k-points, bands at 4 k-points): 17 s on 4 vCPUs (AMD EPYC).", "Our DFT code, r²SCAN DFPT Γ-point phonons, permittivity and Born charges with their ground state (16 atoms, 48 k-points, further k-points of its own for the field's response): 34 s on 16 vCPUs (AMD EPYC).", "pydefect, finite-size charge corrections, 17 runs: 2 to 3 s each on 4 vCPUs (AMD EPYC), summing to 37 s.", "Our DFT code, r²SCAN single point, 6 runs (80 atoms, 1 k-point): from 35 s (charged cell) to 83 s (spin-polarised, charged cell) on 4 vCPUs (Intel Xeon), summing to 5.5 min.", "Its runs, timed or not, include those on the perfect crystal, and any on an element, but not those behind its hull of competing phases."]}}